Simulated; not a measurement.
{"material": "amorphous SiO₂/largely crystalline HfO₂ with an oxide layer of 75% Sr and 25% Ba", "family": "dipole layers between amorphous silica and largely crystalline hafnia", "design": {"dopant": "Ba", "codopant": "Sr", "share": 75}, "added_cations_1e14_per_cm2": {"Ba": 1.81, "Sr": 5.44}, "method": "Learned potentials made this structure. NEP89 quenched the two films, and PET-MAD relaxed them, and then, with every mass set to 25 u, melted the middle of the stack at 5000 K, held it at 3200 K for 4.5 ps, cooled it to 1400 K in 9 ps and then to 100 K, and relaxed it. r²SCAN at 500 eV (PAW, Γ point, dipole correction) then relaxed it for up to 12 steps, towards 0.12 eV/Å. Atoms tagged 0 stayed where the potentials put them, and those tagged 2 moved as one body. The undoped stacks' and crystalline oxides' values were calculated beforehand in the DFT code, with the same PAW files. A threshold shift is the vacuum step of a blank, which is the same stack with a layer of HfO₂, less this stack's.", "check_against_measurements": "This method missed its check: for six elements, differences between mean shifts were 0.32 V off, where 0.25 was allowed and predicting no change gives 0.44. That supports a large change's direction, and not its size. The other quantities are unchecked. No measured shift was compared for Ba. Measured with Sr alone, in other stacks: the most negative of five caps of unknown dose (Kirsch et al., Applied Physics Letters, 2008), whose shifts were 0.25 to 0.6 V in size (Sivasubramani et al., VLSI Symposium 2007).", "limits": "There is no silicon channel, gate metal or fixed charge, and the layer was put at the interface by hand. The potentials have no explicit long-range electrostatics. PET-MAD's energies favour large dipoles more than r²SCAN's do, so it probably exaggerates differences between layers. The slab's free faces can set its gap. The melt's height is fixed by an assumed volume for each oxide, which the added thickness mostly repeats.", "note": "This is one small glass. Its step scatters from glass to glass by 0.6 to 1.2 V, depending on the layer, so only the mean of many is a prediction. A state's shares are as the DFT code divides it among the atoms, and another division would give other shares.", "zero_of_the_shifts": "The blank only adds HfO₂ to HfO₂, which should shift nothing, yet its vacuum step lies 0.26 ± 0.05 V from that of the stack with no layer, for an unknown cause. So the zero of these shifts is unsure by about that much, and those from the blank were mostly more negative than the measured ones.", "threshold_shift_of_all_cells_V": {"mean": -1.08, "standard_error": 0.088, "cells": 127, "mean_from_the_stack_with_no_layer": -0.823}, "r2SCAN": {"vacuum_step_hafnia_less_silica_eV": -0.224, "slab_gap_eV": 3.438, "highest_filled_state_shares": {"Si": 0.0, "O": 0.94, "Hf": 0.04, "Sr": 0.01, "Ba": 0.01}, "lowest_empty_state_shares": {"Si": 0.11, "O": 0.63, "Hf": 0.02, "Sr": 0.14, "Ba": 0.09}, "threshold_shift_V": -1.377, "largest_force_left_eV_per_angstrom": 0.117, "dopants": {"Ba": {"effective_coordination_number": 3.82, "oxygen_bond_angstrom": 2.595, "share_of_its_oxygens_on_Si": 0.9, "share_of_its_oxygens_on_Hf": 0.1}, "Sr": {"effective_coordination_number": 5.28, "oxygen_bond_angstrom": 2.538, "share_of_its_oxygens_on_Si": 0.55, "share_of_its_oxygens_on_Hf": 0.52}}, "Si_O_Si_bridges": 42, "oxygens_on_one_Si": 12, "O_O_bonds": 0}, "structure_from_the_learned_potentials": {"cell_angstrom": [10.5, 10.5, 29.0], "elements": "Si Si Si Si O Si O O O O O O O O Si O Si O O O O Si Si O Si O Si Si O Si O Si O O Si O O Si Si O Si O O O Si O Si O O O O O O O O Si O O O Si O O O O O O Si O O O Si O O O O Hf Hf Hf O O Hf O Hf O Hf O O Hf O O Hf Hf O O Hf Hf O O Hf Hf O O O O Hf O O Hf O Hf O O Hf O O O O O O O Hf O O O O Hf Hf O O O O O Hf Hf O O O O O O O O Hf Hf Sr O Sr O Sr O Sr O O Ba O Sr O Sr Ba O", "tags": "1011010101001010100110011001000000101001000111001101111100101101010111101222222221111221111221211111112211122121212122121112112122111222121222221111111111111111", "positions_angstrom": [[3.78, 1.857, 15.375], [0.029, 0.477, 6.197], [2.292, 4.22, 14.309], [1.018, 1.32, 9.654], [0.359, 4.674, 5.558], [6.892, 3.237, 11.022], [9.82, 3.483, 7.58], [1.077, 3.399, 15.061], [0.684, 6.24, 7.768], [5.097, 1.512, 16.248], [0.181, 1.954, 5.546], [3.672, 9.9, 7.85], [8.808, 9.651, 10.021], [10.15, 7.222, 5.569], [4.597, 3.864, 9.479], [7.643, 7.976, 5.647], [10.467, 5.835, 9.175], [6.54, 6.491, 7.445], [8.519, 3.264, 5.277], [4.315, 10.073, 10.51], [8.823, 7.199, 14.225], [5.299, 6.483, 8.457], [2.772, 0.63, 7.248], [2.539, 5.737, 14.702], [9.296, 1.97, 11.47], [7.267, 3.893, 7.5], [9.726, 9.904, 8.718], [1.825, 3.794, 11.031], [4.418, 3.445, 7.949], [9.18, 8.419, 6.074], [9.658, 9.838, 5.398], [4.358, 3.107, 6.378], [4.987, 6.878, 5.366], [2.139, 1.494, 8.476], [7.643, 8.227, 13.749], [1.559, 10.446, 6.406], [2.273, 7.064, 12.055], [0.732, 6.16, 6.138], [6.57, 6.749, 5.857], [5.031, 7.907, 9.198], [3.713, 6.039, 6.029], [9.44, 8.628, 7.693], [3.912, 6.239, 7.633], [5.506, 2.783, 10.269], [3.868, 9.116, 9.336], [0.194, 7.08, 10.16], [8.556, 4.02, 8.454], [9.779, 0.637, 7.642], [2.09, 4.047, 12.642], [6.584, 4.325, 12.131], [2.232, 6.563, 5.636], [9.913, 3.042, 12.447], [5.407, 5.308, 9.58], [0.418, 8.84, 11.82], [8.048, 3.515, 9.896], [9.442, 9.519, 11.54], [7.074, 5.351, 5.206], [8.817, 5.601, 8.777], [8.204, 8.936, 12.349], [9.993, 3.36, 5.969], [7.625, 1.864, 11.614], [1.742, 2.133, 10.908], [3.708, 4.437, 5.681], [0.675, 10.216, 9.49], [3.584, 1.677, 6.289], [0.71, 4.583, 10.078], [7.146, 3.866, 5.875], [3.262, 4.196, 10.339], [2.468, 8.342, 9.76], [9.985, 1.884, 9.954], [1.455, 7.823, 10.926], [5.812, 2.971, 5.645], [9.25, 6.554, 18.659], [0.743, 6.649, 23.741], [7.746, 6.648, 23.734], [4.246, 0.03, 22.263], [5.995, 2.694, 23.364], [7.746, 0.032, 22.265], [5.995, 4.165, 21.971], [9.498, 6.693, 21.778], [9.495, 2.694, 23.37], [1.018, 5.154, 20.147], [2.75, 8.495, 19.624], [9.224, 9.352, 17.966], [0.613, 9.589, 17.13], [5.997, 6.692, 21.778], [9.496, 4.165, 21.979], [5.847, 6.4, 19.574], [2.274, 4.37, 17.878], [4.32, 4.978, 20.155], [8.278, 4.699, 18.216], [7.746, 5.28, 22.26], [7.742, 3.842, 23.791], [3.515, 0.956, 14.082], [0.746, 5.282, 22.266], [9.756, 1.402, 19.537], [5.978, 6.7, 17.699], [7.308, 7.979, 19.749], [0.827, 6.19, 18.35], [2.52, 3.781, 19.805], [10.228, 4.391, 17.575], [8.245, 2.771, 19.19], [2.492, 1.445, 21.781], [2.494, 9.418, 21.98], [0.958, 2.899, 17.163], [0.34, 10.334, 20.135], [4.012, 2.491, 19.25], [0.744, 0.032, 22.266], [5.997, 1.442, 21.78], [6.052, 9.607, 19.637], [2.492, 6.696, 21.782], [0.754, 7.884, 19.627], [4.246, 5.28, 22.262], [4.666, 7.994, 20.004], [4.247, 6.647, 23.736], [2.774, 6.955, 18.391], [9.494, 9.416, 21.974], [4.246, 3.84, 23.789], [4.128, 10.374, 20.095], [5.996, 9.414, 21.974], [6.062, 3.014, 19.704], [8.022, 10.399, 20.157], [7.386, 5.117, 20.137], [0.745, 1.399, 23.741], [0.99, 2.493, 19.308], [9.304, 8.502, 19.807], [2.495, 2.694, 23.366], [5.44, 9.66, 17.757], [7.744, 9.09, 23.791], [0.742, 9.092, 23.792], [6.126, 4.072, 18.135], [6.101, 1.186, 18.884], [4.124, 0.765, 18.104], [2.494, 7.944, 23.368], [4.246, 9.089, 23.79], [0.746, 3.842, 23.794], [10.207, 1.272, 17.451], [7.746, 1.399, 23.74], [2.459, 9.849, 18.085], [4.245, 1.398, 23.735], [2.496, 4.166, 21.977], [9.495, 1.445, 21.784], [5.996, 7.942, 23.364], [9.494, 7.943, 23.364], [7.981, 7.529, 16.672], [6.225, 7.566, 13.302], [1.092, 1.2, 13.642], [7.912, 5.069, 16.349], [4.646, 6.144, 12.214], [3.684, 3.449, 14.85], [7.307, 0.542, 16.722], [0.702, 9.923, 15.24], [7.417, 9.378, 14.882], [5.502, 10.49, 12.533], [0.591, 7.608, 16.766], [0.894, 7.624, 14.293], [9.748, 0.512, 12.117], [4.231, 5.428, 16.772], [8.47, 4.651, 13.997], [2.669, 1.695, 16.626]]}, "structure_after_r2SCAN": {"cell_angstrom": [10.5, 10.5, 29.0], "elements": "Si Si Si Si O Si O O O O O O O O Si O Si O O O O Si Si O Si O Si Si O Si O Si O O Si O O Si Si O Si O O O Si O Si O O O O O O O O Si O O O Si O O O O O O Si O O O Si O O O O Hf Hf Hf O O Hf O Hf O Hf O O Hf O O Hf Hf O O Hf Hf O O Hf Hf O O O O Hf O O Hf O Hf O O Hf O O O O O O O Hf O O O O Hf Hf O O O O O Hf Hf O O O O O O O O Hf Hf Sr O Sr O Sr O Sr O O Ba O Sr O Sr Ba O", "tags": "1011010101001010100110011001000000101001000111001101111100101101010111101222222221111221111221211111112211122121212122121112112122111222121222221111111111111111", "positions_angstrom": [[3.874, 1.821, 15.111], [0.029, 0.477, 6.197], [2.374, 4.2, 14.15], [1.005, 1.298, 9.633], [0.359, 4.674, 5.558], [6.874, 3.202, 10.989], [9.82, 3.483, 7.58], [1.175, 3.368, 14.871], [0.684, 6.24, 7.768], [5.215, 1.453, 15.919], [0.181, 1.954, 5.546], [3.672, 9.9, 7.85], [8.786, 9.683, 9.984], [10.15, 7.222, 5.569], [4.607, 3.859, 9.468], [7.643, 7.976, 5.647], [10.458, 5.825, 9.16], [6.54, 6.491, 7.445], [8.519, 3.264, 5.277], [4.217, 10.029, 10.525], [8.893, 7.227, 14.087], [5.299, 6.483, 8.457], [2.772, 0.63, 7.248], [2.682, 5.714, 14.519], [9.279, 1.929, 11.444], [7.267, 3.893, 7.5], [9.726, 9.904, 8.718], [1.811, 3.773, 10.942], [4.418, 3.445, 7.949], [9.18, 8.419, 6.074], [9.658, 9.838, 5.398], [4.358, 3.107, 6.378], [4.987, 6.878, 5.366], [2.139, 1.494, 8.476], [7.66, 8.177, 13.615], [1.559, 10.446, 6.406], [2.31, 7.085, 11.961], [0.732, 6.16, 6.138], [6.57, 6.749, 5.857], [5.035, 7.916, 9.173], [3.713, 6.039, 6.029], [9.44, 8.628, 7.693], [3.912, 6.239, 7.633], [5.505, 2.747, 10.217], [3.843, 9.091, 9.319], [0.172, 7.057, 10.152], [8.556, 4.02, 8.454], [9.779, 0.637, 7.642], [2.097, 4.09, 12.509], [6.535, 4.302, 12.069], [2.232, 6.563, 5.636], [9.932, 3.008, 12.381], [5.412, 5.302, 9.568], [0.43, 8.854, 11.735], [8.047, 3.498, 9.883], [9.432, 9.494, 11.492], [7.074, 5.351, 5.206], [8.817, 5.601, 8.777], [8.171, 8.834, 12.184], [9.993, 3.36, 5.969], [7.612, 1.842, 11.587], [1.728, 2.112, 10.873], [3.708, 4.437, 5.681], [0.686, 10.194, 9.46], [3.584, 1.677, 6.289], [0.681, 4.552, 10.012], [7.146, 3.866, 5.875], [3.237, 4.174, 10.246], [2.433, 8.292, 9.635], [9.966, 1.836, 9.928], [1.457, 7.824, 10.85], [5.812, 2.971, 5.645], [9.367, 6.488, 18.392], [0.862, 6.588, 23.422], [7.866, 6.588, 23.415], [4.365, -0.031, 21.944], [6.114, 2.633, 23.045], [7.865, -0.029, 21.946], [6.115, 4.104, 21.652], [9.617, 6.632, 21.459], [9.614, 2.633, 23.052], [1.131, 5.072, 19.848], [2.863, 8.425, 19.34], [9.339, 9.291, 17.71], [0.719, 9.531, 16.894], [6.116, 6.632, 21.459], [9.616, 4.104, 21.661], [5.954, 6.364, 19.288], [2.378, 4.29, 17.61], [4.454, 4.887, 19.834], [8.4, 4.636, 17.939], [7.865, 5.219, 21.942], [7.861, 3.781, 23.472], [3.554, 0.928, 13.825], [0.865, 5.221, 21.948], [9.828, 1.302, 19.247], [6.054, 6.646, 17.415], [7.419, 7.922, 19.425], [0.949, 6.116, 18.068], [2.63, 3.683, 19.53], [10.337, 4.33, 17.293], [8.352, 2.693, 18.878], [2.612, 1.384, 21.462], [2.614, 9.357, 21.661], [1.05, 2.822, 16.94], [0.464, 10.259, 19.817], [4.117, 2.424, 18.916], [0.863, -0.029, 21.948], [6.117, 1.381, 21.462], [6.176, 9.567, 19.334], [2.611, 6.635, 21.464], [0.877, 7.804, 19.35], [4.365, 5.22, 21.943], [4.782, 7.947, 19.715], [4.366, 6.586, 23.418], [2.894, 6.88, 18.111], [9.614, 9.355, 21.656], [4.366, 3.778, 23.47], [4.239, 10.317, 19.775], [6.116, 9.353, 21.655], [6.156, 2.977, 19.388], [8.142, 10.351, 19.85], [7.485, 5.043, 19.823], [0.864, 1.338, 23.423], [1.089, 2.408, 19.036], [9.431, 8.405, 19.536], [2.615, 2.633, 23.048], [5.584, 9.608, 17.449], [7.863, 9.03, 23.472], [0.862, 9.031, 23.473], [6.256, 3.982, 17.797], [6.203, 1.131, 18.589], [4.233, 0.686, 17.802], [2.614, 7.883, 23.049], [4.365, 9.028, 23.472], [0.865, 3.781, 23.475], [10.29, 1.206, 17.154], [7.865, 1.338, 23.421], [2.586, 9.767, 17.787], [4.364, 1.336, 23.417], [2.615, 4.106, 21.659], [9.614, 1.384, 21.465], [6.115, 7.882, 23.045], [9.614, 7.882, 23.045], [8.033, 7.521, 16.488], [6.258, 7.45, 13.24], [1.149, 1.149, 13.505], [8.033, 5.051, 16.088], [4.609, 6.071, 12.252], [3.783, 3.413, 14.598], [7.444, 0.563, 16.486], [0.785, 9.853, 15.006], [7.425, 9.39, 14.668], [5.55, 10.394, 12.515], [0.702, 7.556, 16.528], [0.95, 7.556, 14.133], [9.696, 0.474, 12.108], [4.346, 5.321, 16.554], [8.493, 4.736, 13.761], [2.773, 1.64, 16.352]]}, "run_times": ["melt and quench of 2 cells with the learned potential PET-MAD, 64 runs (160 atoms): 2,636 to 7,212 s each on 4 vCPUs (AMD EPYC, Intel Xeon).", "r²SCAN relaxation, 127 runs (160 atoms): 93 to 1,221 s each on 16 vCPUs (AMD EPYC, Intel Xeon).", "HSE06 single point, 4 runs (160 atoms): 686 to 1,504 s each on 16 vCPUs (AMD EPYC, Intel Xeon)."]}